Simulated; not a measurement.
{"formula": "TiGeO4", "space_group": "Cmmm", "property": "Seebeck coefficient against doping and temperature", "of": {"carriers": "holes"}, "method": {"name": "Boltzmann equation at a constant relaxation time, on HSE06's bands with spin–orbit coupling, as our own script fitted them to its levels and r²SCAN's", "program": "The DFT code and BoltzTraP2 26.3.1"}, "notes": ["BoltzTraP2 interpolated the bands from 177 k-points that symmetry leaves distinct, and misses further points near the edges by about 1 meV.", "Each mass is that of one parabolic band with as many holes and the same conductivity or Seebeck coefficient.", "The values without an axis are for grains of all orientations side by side.", "While one sign of carrier conducts, the coefficient depends on how the relaxation time changes with energy, and not on its length. The second set of values has scattering in proportion to the density of states, which in doped crystals missed measurements by more, nearly always falling short, and sometimes had the wrong sign.", "Doping only moves the Fermi level in the static crystal's bands, which is crude at 10²¹ per cm³. Phonon drag and polarons are left out, and whether the crystal can be so doped or so heated isn't calculated.", "The remaining notes are on the crystal's structure and ground state.", "The gap in r²SCAN is typically 20 to 30% too narrow, by our tests."], "caution": "Some of these results are doubtful; see the notes after them.", "values": {"net_doping_per_cm3": [1e+18, 1e+19, 1e+20, 1e+21], "seebeck_coefficient_microvolt_per_K": {"300 K": [559, 362, 176, 51], "600 K": [651, 454, 260, 98], "900 K": [707, 509, 313, 138]}, "seebeck_coefficient_with_scattering_by_density_of_states_microvolt_per_K": {"300 K": [508, 312, 134, 28], "600 K": [599, 402, 210, 58], "900 K": [651, 453, 258, 87]}, "seebeck_coefficient_by_axis_microvolt_per_K": {"a": {"300 K": [557, 360, 174, 48], "600 K": [646, 449, 255, 92], "900 K": [700, 502, 306, 131]}, "b": {"300 K": [561, 364, 178, 52], "600 K": [653, 455, 261, 98], "900 K": [708, 510, 314, 137]}, "c": {"300 K": [560, 363, 178, 54], "600 K": [655, 457, 264, 104], "900 K": [714, 516, 321, 148]}}, "conductivity_over_relaxation_time_1e18_per_ohm_m_s": {"300 K": [0.017, 0.17, 1.7, 15], "600 K": [0.016, 0.16, 1.6, 15], "900 K": [0.016, 0.15, 1.5, 14]}, "conductivity_over_relaxation_time_by_axis_1e18_per_ohm_m_s": {"a": {"300 K": [0.018, 0.18, 1.7, 15], "600 K": [0.017, 0.17, 1.6, 14], "900 K": [0.015, 0.15, 1.5, 14]}, "b": {"300 K": [0.021, 0.21, 2.1, 20], "600 K": [0.02, 0.2, 2.0, 19], "900 K": [0.019, 0.19, 1.9, 18]}, "c": {"300 K": [0.012, 0.12, 1.2, 12], "600 K": [0.012, 0.12, 1.2, 12], "900 K": [0.012, 0.12, 1.2, 11]}}, "fermi_level_below_the_valence_band_top_eV": {"300 K": [-0.1, -0.04, 0.03, 0.2], "600 K": [-0.26, -0.14, -0.01, 0.19], "900 K": [-0.44, -0.26, -0.08, 0.17]}, "conductivity_mass_in_electron_masses": {"300 K": [1.7, 1.7, 1.7, 1.8], "600 K": [1.7, 1.7, 1.8, 1.9], "900 K": [1.8, 1.8, 1.8, 2.0]}, "seebeck_mass_in_electron_masses": {"300 K": [1.7, 1.7, 1.7, 1.7], "600 K": [1.7, 1.7, 1.7, 1.7], "900 K": [1.7, 1.7, 1.7, 1.8]}, "highest_power_factor_over_relaxation_time_1e10_W_per_m_K2_s": {"300 K": 5.5, "600 K": 15, "900 K": 28}, "doping_at_that_power_factor_per_cm3": {"300 K": 2e+20, "600 K": 5e+20, "900 K": 1e+21}, "seebeck_coefficient_at_that_power_factor_microvolt_per_K": {"300 K": 129, "600 K": 136, "900 K": 138}, "gap_of_these_bands_eV": 2.9}, "structure": {"cell": {"a": 6.384, "b": 6.42, "c": 2.894}, "sites": [["Ti", "2a", 0, 0, 0], ["Ge", "2c", 0.5, 0, 0.5], ["O", "4h", 0.2002, 0, 0.5], ["O", "4i", 0, 0.3098, 0]], "relaxed_in": "r²SCAN", "starting_structure": "a calculated one, made by putting other elements into a structure from the Materials Project or the Crystallography Open Database and relaxing it with the learned potential PET-OMat"}, "ground_state": {"method": "r²SCAN", "program": "dft", "energy_above_hull_meV_per_atom": 15, "magnetic_order": "none"}, "notes_on_the_results": {"notes": ["The bands are r²SCAN's, corrected by a fit to HSE06's own levels at 72 k-points. Near the edges the fit misses a point that is left out of it by about 3 meV, on average.", "The bands have a gap of 2.90 eV, against a gap of 1.71 eV in r²SCAN with spin–orbit coupling.", "Within 0.3 eV of their top, the valence bands have maxima at Γ (one valley).", "The highest power factor is sought among the dopings of 10¹⁷ to 10²¹ per cm³ that give the coefficient the carriers' own sign, and leave the Fermi level within 0.5 eV of the gap. At 900 K it is still rising at one of those limits."], "on_the_method": {"known_error": "In our only tests with gaps over 1 eV in r²SCAN, on three oxides and TiCoSb, whose gaps reach 2.2 eV, it fell short of all 14 measured coefficients, typically by a third."}}, "run_times": {"this_property": ["r²SCAN+SOC single point with band energies (6 atoms, 144 k-points, bands at 105 k-points): 7 s on 16 vCPUs (AMD EPYC).", "r²SCAN+SOC single point with band energies, 3 runs (6 atoms, 144 k-points): from 8 s (bands at 31 k-points) to 13 s (bands at 69 k-points) on 4 vCPUs (AMD EPYC), summing to 31 s.", "Gaussian-process model of a hybrid's correction to the bands, 3 runs: 1 s each on 4 vCPUs (AMD EPYC), summing to 3 s.", "HSE06+SOC single point with band energies, 2 runs (6 atoms, 105 k-points, light settings): 37 s (bands at 28 k-points) and 45 s (bands at 20 k-points) on 16 vCPUs (AMD EPYC).", "BoltzTraP2, band interpolation and Boltzmann transport (6 atoms, 5 bands, 177 irreducible k-points): 6 s on 4 vCPUs (AMD EPYC).", "BoltzTraP2, band interpolation and search for valleys (6 atoms, 5 bands, 177 irreducible k-points): 3 s on 4 vCPUs (AMD EPYC).", "Together these used 27 vCPU-minutes."]}}